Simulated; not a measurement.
{"step": "Si–Si + H₂O → Si–OH + H–Si", "site": "a vacancy of O", "place": "0.0 Å into the amorphous SiO₂ from interface 1, 4H-SiC(11-20) under SiO₂", "stack": "SiO₂ on 4H-SiC(11-20)", "series": ["the reactions of one O vacancy (at O215, a vacancy of O) in a stack of SiO₂ on 4H-SiC(11-20), by the reagent"], "model": "The clean cell has 247 atoms and is 10.7 × 10.1 Å in the plane. It repeats 15 Å of 4H-SiC and 11 Å of amorphous SiO₂, with no vacuum. In the plane the 4H-SiC has r²SCAN's lattice constant (a = 3.078 Å). The film is one small, fully bonded network of about 2.2 g/cm³, which stands in for the glass. Interface 1 has seven Si–O, four C–Si and three C–O bonds to the film. Interface 2 has seven Si–O, five C–Si and two C–O bonds to the film. The cell is one of 48 networks that were annealed by switching bonds under a model of springs, with four H atoms on chosen sorts of site. The learned potential PET-MAD relaxed the lowest, and r²SCAN chose among eight for a low energy, a clean gap, a small field in the channel and a usual density. The cell was aged until 47 anneals and pushes with PET-MAD proposed nothing that r²SCAN put 0.01 eV lower. r²SCAN then relaxed its atoms and its period. A real interface has many local structures, and this is only one.", "method": "Plane-wave PAW DFT in our DFT code, with waves that fade out about a cutoff of 510 eV and end at 561, the one k-point (¼, ¼, ¼) and 0.01 eV of Gaussian smearing. A model of springs sketched routes for this step, with its possible partners and the sides from which they meet. A learned potential followed those, and proposed 4 routes. The meta-GGA r²SCAN took a single point at each one's top, and relaxed the ends of each, with all atoms free in a fixed lattice. It ran a climbing-image nudged elastic band of five inner images on 3 of them, and the one with about the lowest top is given, with a preference for the named bonds and for low ends. The screened hybrid HSE06 then relaxed that route's ends and band again. The values in the double range-separated hybrid HISS are single points on HSE06's structures. The values in r²SCAN+rVV10 and the GGA RPBE are single points on r²SCAN's structures. The periodic images of each stage's fitted dipole are removed by this study's own model of layered dielectrics. Every functional's start, top and end were solved with a search for lower electronic states. This is one step at one site of one model, and another mechanism can be lower. The energies have no vibrations, tunnelling or temperature.", "known_errors": "Against 10 measured activation energies of H₂'s reaction with dangling bonds and of the H's loss, with zero-point terms, HSE06 was 0.35 eV off on average (16% of their size). That missed our marks, but beat predicting no change between like cases. The others' mean misses were: HISS 0.36 eV (17%), r²SCAN 0.39 eV (18%). At the Si and Ge of a channel, its barriers counted from H₂ in the gas were on average 0.33 eV too low (21%), and its energies to free an H atom 0.48 eV too high (18%). Some of the measured barriers count from H₂ dissolved in the oxide, which could move that first error by 0.1 eV (6%) either way. Those are all in Si, SiGe, SiC or SiO₂, and no other material's, passivant's or step's energy was checked. In 162 cases drawn at random, a wider search from another seed found a top over 0.1 eV lower in r²SCAN for 11, by up to 1.05 eV (65% of its barrier). In 124 cases, VASP's r²SCAN barrier on the same structures differed by 0.01 eV on average (0.9%). A site alone was relaxed once from the clean stack's structure, with no search for lower forms. ", "notes": ["In HSE06 and r²SCAN the program warned that an end may lie above its minimum, which would make the barrier from it too low.", "In HSE06 and r²SCAN an atom over 5 Å away moves by over 0.4 Å between the ends, so the energies may include a change in the stack itself.", "In HSE06 the path dips at least 0.07 eV under its start on that side of the top, so the barrier from that dip is higher."], "conventions": "The reaction energy is the end's less the start's. Each is this route's own local minimum, with the reactants or the products side by side, and their lowest form can lie well under it. Atoms keep their numbers in the clean stack, but for added ones and the site's own H, which follow those, and z runs across the layers. Each near atom is given in one periodic image, so a bond may cross the cell's edge. An IAO charge is an atom's charge in our DFT code's intrinsic atomic orbitals.", "bonds_in_HSE06": {"broken": ["Si151–Si181", "O248–H250"], "formed": ["Si151–H250", "Si181–O248"]}, "barrier_eV": {"HSE06": 1.21, "HISS": 1.34, "r²SCAN": 1.32, "r²SCAN+rVV10": 1.32, "RPBE": 1.22}, "reverse_barrier_eV": {"HSE06": 1.56, "HISS": 1.83, "r²SCAN": 1.7, "r²SCAN+rVV10": 1.67, "RPBE": 1.39}, "reaction_energy_eV": {"HSE06": -0.34, "HISS": -0.49, "r²SCAN": -0.38, "r²SCAN+rVV10": -0.35, "RPBE": -0.17}, "eV over the neutral site alone and H₂O in the gas": {"start": {"HSE06": 0.52, "HISS": 0.44, "r²SCAN": 0.31, "r²SCAN+rVV10": 0.09, "RPBE": 1.06}, "top": {"HSE06": 1.74, "HISS": 1.79, "r²SCAN": 1.63, "r²SCAN+rVV10": 1.41, "RPBE": 2.28}, "end": {"HSE06": 0.18, "HISS": -0.04, "r²SCAN": -0.07, "r²SCAN+rVV10": -0.26, "RPBE": 0.89}}, "agreement_of_the_functionals": {"spread_of_the_barrier": "0.13 eV, or 11% of HSE06's barrier", "all_give_the_reaction_energy_one_sign": true}, "paths": {"HSE06": {"distance_along_it_angstrom": [0.0, 1.04, 2.51, 3.75, 4.85, 6.09, 7.57], "uncorrected_energy_eV": [0.0, -0.07, 0.04, 0.08, 0.35, 1.23, -0.34], "lengths_angstrom": {"Si151–Si181": [2.42, 2.4, 2.39, 2.4, 2.48, 2.93, 3.37], "Si151–H250": [3.11, 3.05, 3.09, 2.92, 2.57, 1.85, 1.44], "Si181–O248": [2.24, 2.19, 2.6, 2.19, 1.92, 1.75, 1.63], "O248–H250": [0.97, 0.97, 0.96, 0.97, 0.96, 1.07, 2.03]}}, "r²SCAN": {"distance_along_it_angstrom": [0.0, 1.13, 3.16, 4.72, 6.11, 7.39, 8.72], "uncorrected_energy_eV": [0.0, -0.05, 0.03, 0.27, 1.32, 0.06, -0.38], "lengths_angstrom": {"Si151–Si181": [2.42, 2.4, 2.39, 2.46, 2.88, 3.3, 3.37], "Si151–H250": [3.1, 3.02, 3.29, 2.61, 1.73, 1.41, 1.44], "Si181–O248": [2.26, 2.18, 2.65, 2.1, 1.83, 1.64, 1.63], "O248–H250": [0.97, 0.97, 0.96, 0.96, 1.17, 1.76, 2.04]}}}, "hydrogen's_vibrations_in_r²SCAN": {"moving_atoms_with_all_others_held": ["H250"], "harmonic_modes_per_cm": {"start": [740, 1256, 3420], "top": ["846i", 993, 1498], "end": [716, 987, 2480]}, "zero_point_energy_to_add_eV": {"barrier": {"H": -0.181, "D": -0.128}, "reverse_barrier": {"H": -0.105, "D": -0.074}, "reaction_energy": {"H": -0.076, "D": -0.054}}}, "rates": {"about": "Estimates as (kT/h) exp(−barrier/kT), with any zero-point term above, and with no entropy or tunnelling. They are for atoms that already lie as at that end, so the supply of a reactant isn't in them. A barrier under 0.15 eV has none, nor has a path with no top between its ends, or an end that is held or that lies over a dip. The isotope ratio is from the harmonic partition functions of the modes above. An error of 0.1 eV is a factor of 18 at 125 °C, and of 6 at 400 °C.", "forward at 125 °C": {"log10_per_second": {"HSE06": -0.1, "HISS": -1.8, "r²SCAN": -1.5, "r²SCAN+rVV10": -1.5, "RPBE": -0.2}, "spread_in_decades": 1.7, "rate_over_that_with_D_for_every_moving_H": 4.9}, "forward at 400 °C": {"log10_per_second": {"HSE06": 5.4, "HISS": 4.5, "r²SCAN": 4.6, "r²SCAN+rVV10": 4.6, "RPBE": 5.4}, "spread_in_decades": 0.9, "rate_over_that_with_D_for_every_moving_H": 2.7}, "reverse at 125 °C": {"log10_per_second": {"HSE06": -5.5, "HISS": -8.9, "r²SCAN": -7.3, "r²SCAN+rVV10": -6.9, "RPBE": -3.3}, "spread_in_decades": 5.6, "rate_over_that_with_D_for_every_moving_H": 2.7}, "reverse at 400 °C": {"log10_per_second": {"HSE06": 2.3, "HISS": 0.2, "r²SCAN": 1.2, "r²SCAN+rVV10": 1.4, "RPBE": 3.5}, "spread_in_decades": 3.3, "rate_over_that_with_D_for_every_moving_H": 1.9}}, "electrons_in_HSE06": {"gap of 4H-SiC, eV": 3.13, "start": {"iao_charges": {"O248": -0.73, "H249": 0.4, "H250": 0.39, "Si181": 1.23, "Si151": 0.74}, "localised orbitals over the valence edge of 4H-SiC": [{"eV": 0.04, "spin": "both", "filling": 1.0, "largest_shares": {"Si151": 0.11, "O206": 0.11, "Si181": 0.1, "C150": 0.07}}]}, "top": {"iao_charges": {"O248": -0.69, "H249": 0.4, "H250": 0.29, "Si181": 1.5, "Si151": 0.48}, "localised orbitals over the valence edge of 4H-SiC": [{"eV": 1.05, "spin": "both", "filling": 1.0, "largest_shares": {"Si151": 0.23, "H250": 0.18, "O248": 0.07, "C152": 0.06}}]}, "end": {"iao_charges": {"O248": -0.83, "H249": 0.4, "H250": -0.09, "Si181": 1.62, "Si151": 0.9}}}, "ends_in_HSE06": {"start": [{"atom": "O248", "bonds_angstrom": {"H249": 0.96, "H250": 0.971}, "bond_angles_degrees": [107.5]}, {"atom": "H249", "bonds_angstrom": {"O248": 0.96}}, {"atom": "H250", "bonds_angstrom": {"O248": 0.971}}, {"atom": "Si181", "bonds_angstrom": {"O218": 1.639, "O206": 1.694, "C150": 2.032, "Si151": 2.421}, "bond_angles_degrees": [96.0, 99.4, 100.8, 101.7, 114.2, 138.4]}, {"atom": "Si151", "bonds_angstrom": {"C152": 1.888, "C138": 1.895, "C158": 1.961, "Si181": 2.421}, "bond_angles_degrees": [91.9, 104.2, 106.8, 112.2, 112.9, 127.2]}], "end": [{"atom": "O248", "bonds_angstrom": {"H249": 0.965, "Si181": 1.629}, "bond_angles_degrees": [115.1]}, {"atom": "H249", "bonds_angstrom": {"O248": 0.965}}, {"atom": "H250", "bonds_angstrom": {"Si151": 1.436}}, {"atom": "Si181", "bonds_angstrom": {"O218": 1.628, "O248": 1.629, "O206": 1.677, "C150": 1.883}, "bond_angles_degrees": [99.2, 101.9, 109.0, 111.0, 113.8, 121.8]}, {"atom": "Si151", "bonds_angstrom": {"H250": 1.436, "C158": 1.872, "C138": 1.882, "C152": 1.891}, "bond_angles_degrees": [95.4, 108.5, 109.9, 111.4, 114.2, 116.7]}]}, "near_atoms_in_HSE06_angstrom": {"start": {"H250": [0.36, -1.73, 0.61], "O248": [-0.04, -0.99, 1.08], "Si151": [0.13, 0.3, -1.72], "H249": [0.67, -0.4, 1.35], "Si181": [-1.7, -0.54, -0.36], "O206": [-1.3, -2.17, -0.54], "O216": [2.69, -0.55, 0.95], "C158": [1.97, -0.36, -1.76], "C152": [0.22, 2.19, -1.73], "O236": [-0.08, 2.54, 1.16], "O197": [1.56, -2.66, -0.25], "Si168": [-0.73, 2.92, -0.3], "Si185": [3.03, 0.36, -0.38], "O218": [-2.44, -0.17, 1.05], "O213": [-2.25, 2.33, -0.53], "O201": [-1.08, -0.39, 3.37], "C138": [-0.65, -0.39, -3.3], "Si189": [2.84, -2.17, 0.67], "Si157": [1.98, -2.23, -1.82], "C150": [-3.23, -0.42, -1.69], "C156": [-1.62, -2.88, -1.75], "Si159": [1.99, 2.72, -1.74], "Si170": [-2.49, -0.53, 2.62], "Si137": [-0.68, -2.27, -3.28], "Si131": [-2.42, 0.2, -3.29], "Si141": [-0.63, 2.77, -3.31], "Si149": [-3.4, -2.3, -1.81], "Si139": [2.91, 0.27, -3.28], "O203": [0.78, -2.27, 3.68], "Si119": [0.25, 0.25, -4.81], "H162": [-4.06, -2.82, -0.59]}, "top, those over 0.1 Å from the start": {"H250": [0.0, 0.0, 0.0], "O248": [-0.72, 0.08, 0.78], "Si151": [0.27, 0.31, -1.81], "H249": [-0.62, -0.16, 1.75], "Si181": [-2.0, -0.62, -0.19], "O206": [-1.37, -2.14, -0.46], "O216": [2.6, -0.49, 0.89], "C158": [2.09, -0.32, -1.86], "O236": [-0.09, 2.68, 1.16], "O197": [1.48, -2.58, -0.34], "O218": [-2.98, -0.63, 1.14], "O201": [-1.14, -0.63, 3.11], "Si189": [2.71, -2.11, 0.63], "Si170": [-2.72, -0.87, 2.71], "Si139": [2.98, 0.31, -3.34], "O203": [0.67, -2.43, 3.74]}, "end, those over 0.1 Å from the start": {"H250": [0.04, -0.44, -0.66], "O248": [-1.32, 0.47, 0.53], "Si151": [0.4, 0.3, -1.84], "H249": [-0.82, 0.21, 1.31], "Si181": [-2.31, -0.67, -0.08], "O206": [-1.45, -2.06, -0.45], "O216": [2.61, -0.48, 0.88], "C158": [2.17, -0.32, -1.89], "O236": [-0.11, 2.69, 1.19], "O197": [1.49, -2.57, -0.36], "O218": [-3.24, -0.95, 1.23], "O213": [-2.29, 2.46, -0.57], "O201": [-1.14, -0.68, 2.99], "Si189": [2.71, -2.1, 0.63], "Si170": [-2.73, -0.99, 2.75], "Si139": [3.02, 0.32, -3.37], "O203": [0.67, -2.46, 3.72]}}, "other_routes_in_r²SCAN": ["Its top lies 0.08 eV under the given one's, and in it Si181–O248 doesn't change as named.", "Its top lies 0.25 eV over the given one's."], "run_times": ["r²SCAN relaxation in our DFT code (247 atoms): 31 s on 16 vCPUs (AMD EPYC).", "r²SCAN single point with a search for lower states in our DFT code, 5 runs (246 to 249 atoms): 78 to 130 s each on 16 vCPUs (AMD EPYC, Intel Xeon).", "sketches of the reaction's routes from a model of springs: 4 s on 2 vCPUs (AMD EPYC).", "searches for saddles and their ends with a learned potential, and not DFT (249 atoms): 77 s on one shared H100.", "r²SCAN single point in our DFT code, 4 runs (249 atoms): 35 to 58 s each on 16 vCPUs (AMD EPYC, Intel Xeon).", "r²SCAN relaxation of a reaction's end in our DFT code, 8 runs (249 atoms): 86 to 194 s each on 16 vCPUs (AMD EPYC, Intel Xeon).", "r²SCAN elastic band in our DFT code, 3 runs (249 atoms): 713 to 1,320 s each on 16 vCPUs (AMD EPYC, Intel Xeon).", "r²SCAN relaxation of a reaction's end in our DFT code (246 atoms): 16 s on one H100.", "HSE06 relaxation in our DFT code (247 atoms): 183 s on 16 vCPUs (AMD EPYC).", "HSE06 single point with a search for lower states in our DFT code (247 atoms): 29 s on one H200.", "HSE06 relaxation of a reaction's end in our DFT code, 2 runs (246 to 249 atoms): 13 to 14 s each on one H100.", "HSE06 relaxation of a reaction's end in our DFT code (249 atoms): 346 s on 16 vCPUs (Intel Xeon).", "HSE06 elastic band in our DFT code (249 atoms): 150 s on one H100.", "HSE06 single point with a search for lower states in our DFT code, 2 runs (246 to 249 atoms): 29 to 39 s each on one H100.", "HSE06 single point with a search for lower states in our DFT code, 2 runs (249 atoms): 843 to 918 s each on 16 vCPUs (AMD EPYC).", "HISS single point with a search for lower states in our DFT code, 4 runs (246 to 249 atoms): 40 to 65 s each on one H100.", "HISS single point with a search for lower states in our DFT code (247 atoms): 47 s on one H200.", "RPBE single point with a search for lower states in our DFT code, 5 runs (246 to 249 atoms): 61 to 100 s each on 16 vCPUs (AMD EPYC, Intel Xeon).", "r²SCAN+rVV10 single point with a search for lower states in our DFT code, 5 runs (246 to 249 atoms): 85 to 171 s each on 16 vCPUs (AMD EPYC, Intel Xeon).", "r²SCAN displacements of hydrogen in our DFT code, 3 runs (249 atoms): 135 to 171 s each on 16 vCPUs (Intel Xeon)."]}